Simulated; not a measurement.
{"formula": "Na3ScPu2S6", "space_group": "C2/m", "property": "effective masses", "method": {"name": "r²SCAN without spin–orbit coupling or phonons, as the bare bands' conductivity masses, averaged over each edge's carriers at 300 K", "program": "The DFT code and BoltzTraP2 26.3.1"}, "notes": ["A carrier's mass is the harmonic mean over directions.", "The distance to the next band is the least at one k-point, among the states within 0.1 eV of the edge.", "The moments are held in their order, which a real crystal may have lost at 300 K. Another order, even of nearly the same energy, can halve or double a heavy mass.", "Values are capped at 50 mₑ. A heavier mass is only rough, and the interpolation's noise can make it far too light.", "The magnetic cell is 4 times as large as the crystal's primitive cell. That folds the bands, so the next band can be the same one, brought from another wavevector.", "In reality an actinide's 5f bands are much changed by spin–orbit coupling and by correlation, which are left out, so the figures for any edge that is made of them are only a rough guide.", "The remaining notes are on the crystal's structure and ground state.", "A partly filled 5f shell has several states in r²SCAN, and a calculation can end in one that is up to 0.1 eV per atom above the lowest, with another gap and another ranking of the magnetic orders.", "r²SCAN puts the filled 5f levels of plutonium too high and the empty ones too low, so the real gap may be much wider than r²SCAN's.", "With spin–orbit coupling a gap in r²SCAN is usually too narrow, so it needn't be nearer the real one than the gap without.", "r²SCAN can choose the wrong magnetic order, or give one to a crystal that really has none."], "caution": "Some of these results are doubtful; see the notes after them.", "structure": {"cell": {"a": 6.904, "b": 11.96, "c": 6.972, "beta": 109.33}, "sites": [["Na", "2a", 0, 0, 0], ["Na", "4g", 0, 0.3335, 0], ["Sc", "2d", 0, 0.5, 0.5], ["Pu", "4h", 0, 0.1667, 0.5], ["S", "4i", 0.2594, 0, 0.7241], ["S", "8j", 0.2339, 0.342, 0.7266]], "relaxed_in": "r²SCAN", "starting_structure": "a calculated one from the Alexandria database"}, "values": {"electron_mass_mₑ": 37, "electron_masses_by_direction_mₑ": {"along b": 14, "at 6° from a": "over 50", "at 6° from the normal to the ab plane": "over 50"}, "electron_density_of_states_mass_mₑ": 18, "effective_density_of_conduction_states_at_300_K_per_cm3": 2e+21, "distance_to_the_next_conduction_band_of_its_spin_eV": 0.0, "hole_mass_mₑ": "over 50", "hole_masses_by_direction_mₑ": {"along b": 43, "at 11° from the normal to the ab plane": "over 50", "at 11° from a": "over 50"}, "hole_density_of_states_mass_mₑ": 22, "effective_density_of_valence_states_at_300_K_per_cm3": 2.6e+21, "distance_to_the_next_valence_band_of_its_spin_eV": 0.0}, "ground_state": {"method": "r²SCAN", "program": "dft", "energy_above_hull_meV_per_atom": 12, "magnetic_order": "antiferromagnetic"}, "notes_on_the_results": {"notes": ["Electrons: 13.5 mₑ along b, 240 at 6° from a and 280 at 6° from the normal to the ab plane, with a harmonic mean of 36.7. Their density-of-states mass, with all bands and valleys, is 18.5 mₑ. At the edge's own wavevector, the next band of its spin lies 0.06 eV higher. Among the states within 0.1 eV of the edge, that vertical distance falls to zero.", "Holes: 43.2 mₑ along b, 280 at 11° from the normal to the ab plane and over 3900 at 11° from a, with a harmonic mean of 110. Their density-of-states mass, with all bands and valleys, is 22.3 mₑ. Two bands of one spin meet at the edge, to within 5 meV.", "HSE06 puts a band edge in another valley, so the masses may differ from these.", "The gap of these bands, 0.88 eV, is well under HSE06's, 2.45, so their edges may be other states than the real ones, or have other shapes.", "The remaining notes are on the crystal's structure and ground state.", "The ground state's moments on plutonium are the spins alone, without the orbital moments that spin–orbit coupling brings. The real moments on plutonium, and their order, may be quite different, or they may vanish.", "In its magnetic order, a distortion shifts atoms by up to 0.01 Å, which is averaged out in the structure that is given.", "The ground state's band edges weren't searched for again with spin–orbit coupling, so its gap with that may be too wide."], "on_the_method": {"known_error": "We have no test on magnets or on bands as narrow as its electrons' and holes', whose masses depend strongly on the functional, and whose real carriers often hop as small polarons."}}, "run_times": {"this_property": ["r²SCAN single point with band energies, 8 runs (48 atoms, 48 k-points, spin-polarised): from 12 min (bands at 2 k-points) to 31 min (bands at 160 k-points) on 16 vCPUs, summing to 3.3 h.", "BoltzTraP2, band interpolation and Boltzmann transport (48 atoms, 42 bands, 133 irreducible k-points): 4 s on 4 vCPUs (AMD EPYC).", "Together these used 53 vCPU-hours."]}}